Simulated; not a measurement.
{"formula": "Sr3Ti2O7", "space_group": "I4/mmm", "property": "point defect", "of": {"defect": "La on Sr's site", "site": ["Sr", "4e", 0, 0, 0.1843]}, "method": {"name": "r²SCAN supercell at one k-point, searched from several starting structures in PBEsol, corrected for its size, and set against HSE06's band edges, with the energies of the states that are stable or nearly so from a larger supercell of 240 atoms", "program": "VASP 6.6.1, with our DFT code for the band edges and the permittivity, and pydefect 0.10.1 for the correction", "known_error": "Twenty donors' levels were 0.15 eV from measured ones on average, but the seven deeper than 0.1 eV were 0.4 off and the worst 1.4; formation energies were 0.5 eV off for Schottky and Frenkel pairs, nearly all in halides, and a like calculation of neutral oxygen vacancies was 0.8 eV off; those tests had no larger supercell."}, "notes": ["O₂ is taken as no richer than at 1000 K and 1 bar, and all else is at 0 K.", "Only the nearest neighbours are listed, so longer bonds may be left out. An element's sites are numbered in the order in which the structure lists them. In such a compound of Ti, HSE06's gap may be too wide as well as too narrow, and the levels' depths err with it. The edges' error also passes into the formation energies of charged states, and of those with a shallow or localised carrier.", "The remaining notes are on the crystal's structure and ground state.", "The gap in r²SCAN is typically 20 to 30% too narrow, by our tests."], "caution": "Some of these results are doubtful; see the notes after them.", "values": {"host_band_gap_eV": 3.44, "stable_charges": [1, 0], "transition_levels": [{"charges": "+1/0", "above_valence_band_eV": 3.44, "below_conduction_band_eV": 0.0, "kind": "shallow donor"}], "formation_energy_with_fermi_level_at_valence_band_top_eV": {"+1": -3.65, "0": -0.21}, "formation_energy_with_fermi_level_in_mid_gap_eV": -1.93, "growth_for_these_energies": {"favours_the_defect": "most", "chemical_potentials_from_elements_at_0_K_eV": {"La": -1.91, "Sr": -1.24}, "in_equilibrium_with": ["solid Sr₂TiO₄ from the Materials Project", "solid Sr₃LaTi₄O₁₂ (structure by analogy)"]}}, "structure": {"cell": {"a": 3.902, "c": 20.343}, "sites": [["Sr", "2a", 0, 0, 0], ["Sr", "4e", 0, 0, 0.1843], ["Ti", "4e", 0, 0, 0.4024], ["O", "2b", 0, 0, 0.5], ["O", "4e", 0, 0, 0.3064], ["O", "8g", 0, 0.5, 0.0961]], "relaxed_in": "r²SCAN", "starting_structure": "a measured one from the Crystallography Open Database"}, "ground_state": {"method": "r²SCAN", "program": "our DFT code", "energy_above_hull_meV_per_atom": 0, "magnetic_order": "none"}, "notes_on_the_results": {"notes": ["Its formation energy is below zero at every Fermi level, so either the crystal takes up this defect in bulk, or a competing phase that would limit it isn't listed.", "Charges from +1 to −1 were calculated, in a supercell of 108 atoms whose images lie 11.7 Å apart. There, at one mean-value k-point, away from Γ, VASP relaxed 24 defect structures with PBEsol, and then, with r²SCAN, the best at each charge that the defect held. A relaxation stops, often at its first step in the second functional, once it is predicted to gain under 4 meV more in the first or 8 meV in the second, and that gain is counted. One that runs out of steps may have up to 50 meV left. The size correction (after Kumagai and Oba) uses a static permittivity of 28 to 183 by axis. Each of two sites of Sr had its own search through the charges. The numbers here are for the site Sr2, on which the defect costs least in r²SCAN, to within 0.05 eV, at a charge of +1.", "Aligned by the mean electrostatic potential, HSE06's valence-band top lies 0.71 eV below r²SCAN's, and its conduction-band bottom 0.41 eV above r²SCAN's, whose gap is 2.33 eV with the supercell's settings. Unless it is said below, a deep level stays put while those edges move, so its depth changes by that edge's shift.", "With r²SCAN, VASP also relaxed the states that are stable or nearly so in a larger supercell, of 240 atoms whose images lie 15.3 Å apart, and corrected them likewise. That changed their energies by −0.01 eV at +1. The results include those changes, while the structures and any other state's energy are the first cell's. Counting from the valence-band top, the first cell alone gave (+1/0) shallow, under 0.01 eV from the conduction-band bottom by a hydrogen-like model.", "The level (+1/0) is shallow: no deeper state of its electron was found by a search that began in PBEsol, and a hydrogen-like model with a calculated band mass of 0.66 free-electron masses binds it by under 0.01 eV.", "At a charge of +1, it has 9 O at 2.40 to 2.67 Å, where Sr had 9 O at 2.48 to 2.77 Å.", "Where La has a partly filled d or f shell, its levels are less sure, since r²SCAN misplaces such a shell. At a charge of −1 the extra electrons spread widely from each of the search's usual starting structures that settled in PBEsol, whose conduction band lies too low. So four distorted starting structures were relaxed again at a k-point where that band lies 0.58 eV higher. None gave a settled structure with those electrons localised in the gap. A DX centre isn't ruled out.", "The levels on the other site are only for information, and are from r²SCAN's energies in the first supercell, counted from HSE06's valence-band top. On Sr1 it costs 0.02 eV less in mid-gap, and has (+1/0) shallow, under 0.01 eV from the conduction-band bottom by a hydrogen-like model."]}, "run_times": {"this_property": ["Our DFT code, r²SCAN single point (12 atoms, 64 k-points): 7 s on 4 vCPUs (AMD EPYC).", "Our DFT code, HSE06 single point with band energies (12 atoms, 64 k-points, bands at 4 k-points): 12 min on 16 vCPUs (AMD EPYC).", "Our DFT code, r²SCAN single point with band energies (12 atoms, 144 k-points, bands at 4 k-points): 9 s on 4 vCPUs (AMD EPYC).", "Our DFT code, r²SCAN DFPT Γ-point phonons, permittivity and Born charges with their ground state (12 atoms, 100 k-points, further k-points of its own for the field's response): 16 s on 16 vCPUs (AMD EPYC).", "pydefect, finite-size charge corrections, 25 runs: 2 to 4 s each on 4 vCPUs, summing to 65 s.", "Its runs, timed or not, include those on the perfect crystal, and any on an element, but not those behind its hull of competing phases."]}}